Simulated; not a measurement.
{"formula": "HgCl", "space_group": "I4/mmm", "property": "the optical frequencies, with the atoms that move in each", "method": {"name": "lattice dynamics at Γ, starting from the crystal as relaxed in B3LYP", "program": "our DFT code", "run_in": "B3LYP", "as_run": ["Our DFT code calculated the vibrations at Γ by perturbation theory in B3LYP, for the relaxed crystal."], "in_general": "The harmonic frequencies at the zone centre of the primitive cell are calculated in the ground state's own method and magnetic order, for a metal or an insulator. They leave out the longitudinal shift, anharmonicity and the rest of the zone, so they can't show that a crystal is stable. Against 15 or more crystals' measurements, r²SCAN's and HSE06's highest frequency was typically 2 or 3% off, more if soft. Our DFT code gives the force constants, or VASP the forces on displaced atoms, from which our own scripts take them. The scripts impose the crystal's symmetry and the acoustic sum rule, and find the modes."}, "notes": ["Our DFT code calculated the vibrations at Γ by perturbation theory in B3LYP, for the relaxed crystal."], "caution": "Some of these results are doubtful; see the notes after them.", "values": {"lowest_optical_vibration_at_Γ_in_cm⁻¹": 35, "highest_vibration_at_Γ_without_the_longitudinal_shift_in_cm⁻¹": 280}, "structure": {"cell": {"a": 4.908, "c": 11.139}, "sites": [["Hg", "4e", 0, 0, 0.1165], ["Cl", "4e", 0, 0, 0.3342]], "relaxed_in": "B3LYP", "starting_structure": "a measured one from the Crystallography Open Database"}, "notes_on_the_results": {"notes": ["Optical vibrations at Γ in cm⁻¹, each with the element that has the largest share of its kinetic energy: 35 (×2, 88% Hg), 41 (×2, 85% Cl), 108 (×2, 88% Cl), 152 (73% Hg), 247 (85% Cl), 280 (73% Cl). In a polar crystal these are the transverse frequencies.", "Each element's frequency in cm⁻¹, if one of its atoms moved in every primitive cell, all in step, with the other atoms held, as a root mean square over sites and directions: Hg 94 and Cl 152. The root mean square of all the frequencies at Γ, with the three acoustic ones as zero, is 126 cm⁻¹."], "on_the_method": {"caveats": ["Its layers, chains or molecules are all but unbound in this functional, so its volume probably depends on where the relaxation stopped."]}}, "run_times": {"this_calculation": ["Our DFT code, B3LYP DFPT Γ-point phonons with their ground state (4 atoms, 75 k-points): 80 s on 16 vCPUs (Intel Xeon)."]}}